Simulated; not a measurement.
{"formula": "AgSbS2", "space_group": "P2/c", "property": "refractive index and optical absorption", "method": {"name": "r²SCAN by independent particles, moved to HSE06's gap, without excitons, local fields, phonons or spin–orbit coupling", "program": "dft", "known_error": "In our tests on 54 crystals with direct gaps over 1.2 eV, it missed the refractive index measured below the gap by 3% on average, while Abbe numbers were about a quarter too high, and absorption near the edge was often only half the measured."}, "notes": ["If p, d or f levels of Sb form a band edge, spin–orbit coupling mixes them, which can brighten a weak or forbidden transition, though not one that parity forbids.", "The onsets share the error of HSE06's gap. In our tests on 80 compounds of Cu or Ag, HSE06 missed the measured gap by 0.35 eV on average, and was usually too narrow.", "Coordinates of k are in the reciprocal axes of the conventional cell.", "The remaining notes are on the crystal's structure and ground state.", "r²SCAN puts Cu's and Ag's filled d levels too high, so such a compound's gap is typically 0.6 to 1.1 eV too narrow, and can close."], "caution": "Some of these results are doubtful; see the notes after them.", "values": {"refractive_index_at_long_wavelengths": 3.44, "electronic_permittivity": 11.8, "refractive_index_at_589_nm": 3.98, "refractive_index_at_589_nm_by_polarisation": {"along b": 3.58, "at 8° from a": 3.62, "nearly perpendicular to the ab plane": 4.65}, "birefringence_at_long_wavelengths": 0.555, "birefringence_at_589_nm": 1.068, "abbe_number": null, "onset_of_direct_absorption_at_1_per_μm_eV": 1.35, "onset_above_band_gap_eV": 0.12, "onset_of_direct_absorption_at_10_per_μm_eV": 1.85, "direct_absorption_at_589_nm_per_μm": 15, "efficiency_of_an_ideal_solar_cell_0.5_μm_thick_by_direct_absorption_percent": 29.9}, "measured": ["Measured on AgSbS2 (miargyrite, C2/c): size of the birefringence 0.45 (at 589 nm)."], "structure": {"cell": {"a": 5.667, "b": 5.777, "c": 12.194, "beta": 116.35}, "sites": [["Ag", "4g", 0.1257, 0.2238, 0.1271], ["Sb", "4g", 0.3909, 0.2622, 0.8772], ["S", "4g", 0.1754, 0.2365, 0.6244], ["S", "4g", 0.3606, 0.3137, 0.3703]], "relaxed_in": "r²SCAN", "starting_structure": "a calculated one from the Alexandria database"}, "ground_state": {"method": "r²SCAN", "program": "dft", "energy_above_hull_meV_per_atom": 32, "magnetic_order": "none"}, "notes_on_the_results": {"notes": ["Every transition is moved up by 0.35 eV, which makes the least direct gap 1.29 eV, as in HSE06. The band gap in HSE06 is 1.23 eV, and without phonons nothing is absorbed between the two.", "The transition across r²SCAN's least direct gap, at a point near k = (0.46, 0.5, −0.52), is weak: its Kane energy 2|p|²/m is 0.10 eV, as a mean over polarisations. The first transition at that point whose mean Kane energy is 1 eV or more lies 0.15 eV higher.", "The polarisations' onsets lie close together: their spread, from where one reaches 1 per μm to where all do, is 0.03 eV.", "Up to 8 eV, the mean ε₂, smoothed by 0.1 eV, has a peak of 16 at 3.6 eV.", "Light of 589 nm lies above the direct gap, so the index there is the real part of a complex one, which we haven't tested and which can change fast with the wavelength. The mean index rises by 0.2026 from 656 to 486 nm, for an Abbe number of 14.7, which doesn't count, since the crystal absorbs at or near those wavelengths.", "Sunlight (AM1.5G) offers 38.4 mA/cm² above the band gap of 1.23 eV, of which a film 500 nm thick on a mirror, with no reflection at its front, absorbs 34.7 by direct transitions. With only the radiative loss of a perfect absorber with that gap, a film's efficiency would be 29.9%.", "The remaining notes are on the crystal's structure and ground state.", "The crystal lies 32 meV per atom above another structure of this formula, a measured one (COD 9002733) in space group C2/c."]}, "run_times": {"this_property": ["HSE06 single point with band energies (16 atoms, 60 k-points, bands at 11 k-points): 57 s on 32 vCPUs (Intel Xeon).", "r²SCAN single point with independent-particle optics (16 atoms, 48 k-points, 24-point k-mesh for the optics, 159 bands, k·p interpolation between the k-points): 1.7 min on 4 vCPUs (Intel Xeon).", "r²SCAN single point with independent-particle optics (16 atoms, 48 k-points, 1 k-point for the optics, 24 empty bands): 36 s on 4 vCPUs (Intel Xeon).", "Together these used 40 vCPU-minutes."]}}